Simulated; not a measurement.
{"formula": "Ti2Ni9Ge", "space_group": "P4/mmm", "property": "orbital make-up of the electronic states", "method": {"name": "r²SCAN, with Löwdin's projections of the states", "program": "our DFT code", "known_error": "In our tests on 61 crystals, our DFT code and VASP agreed within 0.05 eV on a centre and 1 point on a share nine times in ten, but another choice of orbitals often changes a share by 10 to 60% of itself, and typically moves a centre by 0.1 eV, or by 0.3 for an early metal's d and 0.7 for a metal's p."}, "notes": ["Our DFT code projects the states on free atoms' orbitals, made orthogonal by Löwdin's method, and our own script averages over energy, so counts and shares are approximate.", "A shell's centre is the mean energy of the middle 80% of its filled states, over all its element's atoms, and its marks are the means around their 10% and 90% points. Its count includes its share of the bonds, so a formally empty shell has one too.", "Energies are from the Fermi level, and states are counted down to −12 eV, or −17 for Ti 3d, Ge 4s and Ge 4p. A shell may have gaps between its marks, so its centre is a mean and needn't be a level. Weight in a distant band can pull a mark far out, and the centre too.", "Densities of states are of both spins, and are converged to about 5%, except beside narrow peaks and in dips. Those at the Fermi level are averaged over about 0.1 eV, so beside a steep edge they take in its tail.", "The rest of the states lies in shells that aren't named, such as most elements' outer s, or in no orbital, as between the atoms. Most metals' empty p shells aren't projected on, so their neighbours' counts and shares take in part of that weight."], "structure": {"cell": {"a": 3.563, "c": 10.64}, "sites": [["Ti", "2g", 0, 0, 0.3322], ["Ni", "1c", 0.5, 0.5, 0], ["Ni", "2e", 0, 0.5, 0.5], ["Ni", "2h", 0.5, 0.5, 0.3312], ["Ni", "4i", 0, 0.5, 0.1645], ["Ge", "1a", 0, 0, 0]], "relaxed_in": "r²SCAN", "starting_structure": "a calculated one from the Alexandria database"}, "values": {"filled_shells": {"Ti 3d": {"electrons_per_atom": 2.9, "centre_eV": -2.92, "lower_mark_eV": -4.8, "upper_mark_eV": -1.1}, "Ni 3d": {"electrons_per_atom": 8.9, "centre_eV": -2.21, "lower_mark_eV": -3.9, "upper_mark_eV": -0.8}, "Ge 4s": {"electrons_per_atom": 1.5, "centre_eV": -9.98, "lower_mark_eV": -11.9, "upper_mark_eV": -3.6}, "Ge 4p": {"electrons_per_atom": 3.1, "centre_eV": -5.07, "lower_mark_eV": -7.2, "upper_mark_eV": -2.1}}, "states_at_the_fermi_level_per_eV_per_atom": 0.2, "mean_states_per_eV_per_atom_in_ranges_from_the_fermi_level": {"−1.5 to 0 eV": 1.5, "−0.3 to 0 eV": 0.43, "0 to 0.3 eV": 0.19, "0 to 1.5 eV": 0.82}, "shares_at_the_fermi_level_percent": {"Ni 3d": 59, "Ti 3d": 13, "Ge 4p": 12, "Ge 4s": 1, "the rest": 15}, "states_at_the_fermi_level_per_eV_per_atom_of_its_element": {"Ti 3d": 0.15, "Ni 3d": 0.16, "Ge 4s": 0.012, "Ge 4p": 0.28}}, "ground_state": {"method": "r²SCAN", "program": "our DFT code", "energy_above_hull_meV_per_atom": 2, "magnetic_order": "none"}, "notes_on_the_results": {"notes": ["Within 1.5 eV of the Fermi level the density of states, per eV and atom and averaged over about 0.1 eV, is highest (2.94) at −1.40 eV. Within 1.5 eV of the Fermi level it is lowest (0.18) at +0.15 eV."]}, "run_times": {"this_property": ["Our DFT code, r²SCAN single point with density of states (12 atoms, 400 k-points, 2,268-point k-mesh for the density of states): 28 s on 16 vCPUs (AMD EPYC)."]}}